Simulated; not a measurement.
{"formula": "Na5SrBr7", "space_group": "Cmcm", "property": "relaxed structure and formation energy", "method": {"name": "r²SCAN+rVV10", "program": "dft"}, "notes": ["A learned potential took the relaxation's first steps, and DFT finished it. No distortion of lower symmetry was looked for, except any that an order of spins or orbitals brings, so the crystal may be unstable against one.", "The hull is built from a list of measured and predicted phases of these elements, in the same method. Most of those were relaxed by a learned potential and then loosely by DFT, which in a few left the potential's cell as it was.", "A label such as Na1 counts that element's sites, in the structure's order.", "The formation energy is relative to bcc Na, fcc Sr (ferromagnetic in r²SCAN+rVV10, unlike the real metal; the moments lower that metal by about 8 meV per Sr atom) and solid Br₂.", "Our list of phases has no other structure of this formula, so none was compared.", "The gap of a halide in r²SCAN+rVV10 is typically 25 to 35% too narrow, by our tests."], "values": {"formation_energy_eV_per_atom": -1.935, "energy_above_hull_meV_per_atom": 9, "cohesive_energy_eV_per_atom": 3.32, "band_gap_eV": 4.91, "gap_is_direct": true, "least_direct_gap_eV": 4.91, "density_g_per_cm3": 3.59, "volume_Å3_per_atom": 27.15, "magnetic_order": "none", "dimensions_of_bonding": 3, "is_polar": false, "nearest_neighbours_Å": {"Na–Br": 2.87, "Sr–Br": 3.03}, "neighbours": {"Na1": "6 Br (4 at 2.94 and 2 at 3.03 Å) [NaBr₆ octahedron]", "Na2 and Na3": "6 Br at 2.87 to 2.99 Å [NaBr₆ octahedron]", "Sr": "8 Br (2 at 3.03, 4 at 3.14 and 2 at 3.73 Å)", "Br1": "2 Na at 2.88 Å and 2 Sr at 3.03 Å", "Br2": "5 Na (2 at 2.91, 2 at 2.93 and 1 at 3.03 Å) and 1 Sr at 3.73 Å", "Br3": "3 Na (1 at 2.87 and 2 at 2.99 Å) and 2 Sr at 3.14 Å", "Br4": "6 Na at 2.90 to 2.97 Å"}, "lowest_mixture_of_other_formulas": [{"formula": "NaBr", "space_group": "Fm-3m", "share_of_atoms": 0.769, "formation_energy_eV_per_atom": -1.8, "structure_is_from": "the Materials Project"}, {"formula": "SrBr2", "space_group": "P4/n", "share_of_atoms": 0.231, "formation_energy_eV_per_atom": -2.424, "structure_is_from": "the Materials Project"}], "energy_above_that_mixture_meV_per_atom": 9}, "structure": {"cell": {"a": 4.184, "b": 13.714, "c": 24.598}, "sites": [["Na", "4a", 0, 0, 0], ["Na", "8f", 0, 0.2764, 0.0711], ["Na", "8f", 0, 0.4575, 0.6432], ["Sr", "4c", 0, 0.7955, 0.25], ["Br", "4c", 0, 0.4557, 0.25], ["Br", "8f", 0, 0.0932, 0.6117], ["Br", "8f", 0, 0.1868, 0.1765], ["Br", "8f", 0, 0.3643, 0.5362]], "relaxed_in": "r²SCAN+rVV10", "before_relaxation": {"source": "a calculated one from the Alexandria database", "space_group": "C2/m", "cell": {"a": 14.116, "b": 4.252, "c": 25.227, "beta": 90.15}, "sites": [["Na", "2a", 0, 0, 0], ["Na", "2c", 0, 0, 0.5], ["Na", "4i", 0.2764, 0, 0.4292], ["Na", "4i", 0.277, 0, 0.0711], ["Na", "4i", 0.4594, 0, 0.8566], ["Na", "4i", 0.4604, 0, 0.6431], ["Sr", "4i", 0.2077, 0, 0.749], ["Br", "4i", 0.0911, 0, 0.8903], ["Br", "4i", 0.0927, 0, 0.6103], ["Br", "4i", 0.1873, 0, 0.3232], ["Br", "4i", 0.1887, 0, 0.1775], ["Br", "4i", 0.3644, 0, 0.5366], ["Br", "4i", 0.3638, 0, 0.9632], ["Br", "4i", 0.4485, 0, 0.2501]]}}, "notes_on_the_results": {"notes": ["The crystal's relaxation began in space group C2/m with 26 atoms in the primitive cell, and ended within 0.03 Å of the higher symmetry of space group Cmcm.", "Through its 6 Br, Na1 shares edges with 12 Na, and corners with 4 Na (Na–Br–Na 179°) and 2 Sr. Through its 6 Br, Na2 shares edges with 10 Na and 2 Sr, and corners with 5 Na (Na–Br–Na 175 to 179°). Through its 6 Br, Na3 shares edges with 7 Na and 3 Sr, and corners with 4 Na (Na–Br–Na 131 to 179°) and 2 Sr. Through its 8 Br, Sr shares faces with 2 Sr, edges with 10 Na, and corners with 6 Na.", "No moments survive from a start with parallel spins.", "The band gap is direct, at Γ."], "on_the_method": {"known_error": "On compounds with a large volume per atom in our tests, it missed measured formation enthalpies by 0.06 eV per atom and volumes by 1.7% on average. Its competing phases and elements may have used any of our builds. Put on one zero, their energies agreed within 0.13 meV per atom in nine of ten, but about one magnetic run in fifty ended in another state."}}, "run_times": {"relaxation_and_ground_state": ["The learned potential PET-MAD, first guess at the structure, which DFT may not use (26 atoms): 11 s on 4 vCPUs (AMD EPYC).", "r²SCAN+rVV10 single point (26 atoms, 20 k-points, spin-polarised): 14 s on 16 vCPUs (Intel Xeon).", "r²SCAN+rVV10 relaxation, 2 runs (26 atoms): 14 s (54 k-points, 2 steps) and 30 s (20 k-points, 6 steps) on 16 vCPUs (Intel Xeon).", "r²SCAN+rVV10 single point with band energies, 2 runs (26 atoms, 20 k-points): 5 s (bands at 5 k-points) and 18 s (bands at 43 k-points) on 16 vCPUs.", "Together these used 22 vCPU-minutes."]}}